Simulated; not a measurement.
{"formula": "Eu2SiN3", "space_group": "Cmce", "property": "surface energy and work function", "of": {"face": "(0 2 1)", "terminations": ["EuSiN2, with Eu at 0.27 Å beneath it as cut", "EuN, with EuN at 1.35 Å beneath it as cut"]}, "method": {"name": "r²SCAN on a slab", "program": "dft", "known_error": "In our r²SCAN tests on four faces of Fe and Ni, work functions were 0.25 to 1.0 eV too low, and Fe's mean surface energy matched measurement; other magnets' are untested."}, "notes": ["Those differ slightly, which adds to the error of any difference between the runs, and can by itself fail a check.", "The slab was started in the crystal's magnetic order, and no other was tried at the face.", "Its f electrons can settle in other orbitals than the crystal's, which isn't checked directly. In our tests that moved a metal's surface energy by about 0.1 J/m², and made an oxide's far too high.", "The surface stress is rough: in our test on one face of a metal, it went from 0.8 to 1.9 N/m with the mesh and the thickness.", "The moments are sizes, for each element's outermost atoms, however deep those lie. Each is within a sphere whose radius is about 0.4 of its atom's shortest bond, so a change in that bond at the face changes the value by that alone.", "The cut breaks 21.6 Eu–Eu (3.36 to 3.85 Å), 14.4 Eu–N (2.45 to 2.58 Å), 4.3 Eu–Si (3.00 to 3.15 Å) and 1.4 Si–N (1.74 Å) bonds per nm², for the two new faces together.", "The slab's two sides differ, so its energy and stress are their means, and any pair of numbers is in the order of the terminations.", "The slab is bare and stoichiometric. A learned potential (PET-OMat) chose its cut and starting positions, from which r²SCAN relaxed it, with its middle held. A reconstruction may have been missed, and no other thickness was tried.", "The remaining notes are on the crystal's structure and ground state.", "r²SCAN can make the volume of a compound of divalent Eu 5% too small.", "r²SCAN can choose the wrong magnetic order in a metal."], "caution": "Some of these results are doubtful; see the notes after them.", "structure": {"cell": {"a": 5.419, "b": 10.607, "c": 11.642}, "sites": [["Eu", "8f", 0, 0.0516, 0.1439], ["Eu", "8f", 0, 0.1408, 0.5757], ["Si", "8f", 0, 0.2429, 0.3353], ["N", "8e", 0.25, 0.2801, 0.25], ["N", "8f", 0, 0.0808, 0.3665], ["N", "8f", 0, 0.1587, 0.9551]], "relaxed_in": "r²SCAN", "starting_structure": "a measured one from the Crystallography Open Database", "slab": {"atoms": 72, "thickness_A": 14.5, "surface_cell": {"a": 5.42, "b": 13.08, "gamma": 78.0}}}, "values": {"mean_surface_energy_J_per_m2": 1.33, "work_function_eV": [2.44, 2.39], "mean_tensile_surface_stress_averaged_over_directions_N_per_m": 1.1, "outer_atoms_move_out_from_slab_middle_A": [{"Si": -0.3, "N": -0.07, "Eu": 0.02}, {"N": -0.15, "Eu": -0.12}], "moment_within_spheres_of_topmost_atoms_μB": [{"Eu": 6.44}, {"Eu": 6.46}], "their_moment_within_spheres_in_the_crystal_μB": [{"Eu": 6.34}, {"Eu": 6.34}]}, "ground_state": {"method": "r²SCAN", "program": "dft", "energy_above_hull_meV_per_atom": 0, "magnetic_order": "ferromagnetic"}, "notes_on_the_results": {"notes": ["The final run, on a finer mesh than the relaxation's, leaves forces of up to 0.12 eV/Å, so the moves are rough.", "The remaining notes are on the crystal's structure and ground state.", "Its Eu has a moment of about 6 μB, which marks it as trivalent, or nearly so. The real trivalent ion has no moment in its ground state, since its orbital moment, which is left out here, cancels its spin. r²SCAN also puts its one empty majority-spin 4f level at or just above the Fermi level, which closes any real gap or makes it far too narrow.", "r²SCAN puts europium's filled 4f states too high, which often closes a gap, and then makes its magnetic order unreliable. In that functional the crystal's electrons nearly fill whole bands, so the real one may well be a semiconductor."]}, "run_times": {"this_property": ["The learned potential PET-OMat, first guess at the structure, which DFT may not use (24 atoms): 10 s on 4 vCPUs (Intel Xeon).", "The learned potential PET-OMat, screening and relaxations of candidate slabs, 4 runs: from 65 s (at most 96 atoms, 1 face) to 9.7 min (at most 96 atoms, 13 faces) on 16 vCPUs (AMD EPYC), summing to 15 min.", "r²SCAN relaxation in a fixed cell, 2 runs (spin-polarised, cell with vacuum): 3.9 min (24 atoms, 49 k-points, 5 steps) and 17 min (48 atoms, 28 k-points, 6 steps) on 16 vCPUs (AMD EPYC).", "r²SCAN single point (48 atoms, 50 k-points, spin-polarised, cell with vacuum): 11 min on 16 vCPUs (AMD EPYC).", "r²SCAN single point, 2 runs (24 atoms, spin-polarised): 18 s (100 k-points, cell with vacuum) and 31 s (600 k-points) on one H100 GPU.", "r²SCAN single point (24 atoms, 650 k-points, spin-polarised): 7 s on one H100 GPU.", "r²SCAN single point (72 atoms, 50 k-points, spin-polarised, cell with vacuum): 5.7 min on 32 vCPUs (Intel Xeon).", "r²SCAN single point (24 atoms, 700 k-points, spin-polarised): 4.8 min on 16 vCPUs (AMD EPYC).", "r²SCAN relaxation in a fixed cell (72 atoms, 21 k-points, spin-polarised, cell with vacuum, 9 steps): 11 min on 16 vCPUs (AMD EPYC).", "Together these used 20 vCPU-hours and 56 s of an H100.", "These runs were for 3 cuts of its faces together."]}}